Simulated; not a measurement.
{"formula": "KNaNbOF5", "space_group": "P4/nmm", "property": "lattice thermal conductivity", "of": {"temperature_K": 300}, "method": {"name": "the phonons' Boltzmann equation with three-phonon, four-phonon and isotope scattering, and wave-like tunnelling between branches, on forces from r²SCAN", "program": "The DFT code, phono3py 4.13 and FourPhonon 1.3, with our own scripts for the force constants", "known_error": "In our tests near 300 K, some in PBEsol, crystals that were too anharmonic for this method or had imaginary modes came out at 0.3 to 4 times the measured value."}, "notes": ["The crystal is taken as perfectly ordered, and any mixing of its elements on one kind of site, as in a solid solution, would usually lower the conductivity, and greatly if their masses differ widely.", "An element's sites are numbered in the order in which the structure lists them.", "Wavevectors q are in the reciprocal axes of the conventional cell.", "The remaining notes are on the crystal's structure and ground state.", "In a wide-gap oxide of Ti, V, Nb, Ta, Mo or W, the gap in r²SCAN is typically 0 to 15% below the measured edge of absorption, by our tests."], "caution": "Some of these results are doubtful; see the notes after them.", "structure": {"origin_choice": 2, "cell": {"a": 5.918, "c": 8.514}, "sites": [["K", "2a", 0.75, 0.25, 0], ["Na", "2c", 0.25, 0.25, 0.266], ["Nb", "2c", 0.25, 0.25, 0.736], ["O", "2c", 0.25, 0.25, 0.5336], ["F", "2c", 0.25, 0.25, 0.9905], ["F", "8j", 0.0191, 0.0191, 0.7751]], "relaxed_in": "r²SCAN", "starting_structure": "a calculated one from the Materials Project"}, "values": {"conductivity_W_per_m_K": null}, "ground_state": {"method": "r²SCAN", "program": "dft", "energy_above_hull_meV_per_atom": 9, "magnetic_order": "none"}, "notes_on_the_results": {"notes": ["The conductivity isn't settled, since the calculation gives its phonons a mean width of 15.8% of their frequencies, counting none as over 100%, which is too wide for the method, whose limit is 8%. That width may be the method's error, since the crystal has stiff bonds, with phonons up to 1010 cm⁻¹, and where such bonds swing, as in a molecular ion, this method can overstate four-phonon scattering. Without four-phonon scattering, whose calculated rates are unsure once they are so high, the mean width would be 7.1%. The fitted force constants give no imaginary phonon.", "The solution itself came to 0.79 W/(m K), as a mean over directions. That and the figures below may be far off, and count as no values. In our tests, crystals that were too anharmonic mostly came out at 0.4 to 0.9 times their measured conductivities, but CuI at 4 times. The force constants were fitted to the forces in 66 randomly displaced supercells, with Born charges found by perturbation theory with r²SCAN.", "By direction, the solution came to 0.92 W/(m K) in the plane of a and b, and 0.54 along c.", "The heat capacity is 2.12 MJ/(m³ K). In displacements as large as classical thermal motion's, the cubic forces are 20% of the harmonic ones. The strongest bonds set that figure, which says little of a loosely held atom. Over all the modes, most of which carry little heat, the phonons' widths are on average 15.8% of their frequencies, and would be 7.1% without four-phonon scattering. Four-phonon collisions make 33% of the scattering of those that carry the heat.", "Half of the heat is carried by phonons below 33 cm⁻¹, and nine tenths below 278, in a spectrum that reaches 1010 and whose widest gap runs from 625 to 968. Half is carried by free paths of over 7.2 nm, in modes that hold 0.63% of the heat capacity. Half is carried by phonons that are faster than 2.1 km/s, and half by those that live longer than 3.3 ps. These medians follow whichever modes still carry the heat, so more scattering can raise them.", "By frequency, in steps of 100 cm⁻¹ from zero, the shares of the heat are 81, 3, 7, 2, 1 and 5%, with 1% above 600. By branch, counted from the lowest at each wavevector, the first 6 carry 43, 19, 5, 2, 8 and 1%, and the other 48 together 23%.", "These are the 8 modes with the largest shares of the heat on this mesh of 405 wavevectors, each with its number of equivalent wavevectors, its frequency, speed and lifetime, and their joint share: branch 1 at q = (1/9, 0, 0), ×4, 10 cm⁻¹, 1.9 km/s, 50 ps, 8.2%; branch 1 at q = (1/9, 0, 1/5), ×8, 23 cm⁻¹, 2.8 km/s, 9.0 ps, 6.5%; branch 2 at q = (1/9, 0, 0), ×4, 20 cm⁻¹, 3.1 km/s, 12 ps, 5.3%; branch 2 at q = (1/9, 0, 1/5), ×8, 23 cm⁻¹, 2.5 km/s, 5.6 ps, 3.4%; branch 1 at q = (1/9, 1/9, 0), ×4, 16 cm⁻¹, 2.1 km/s, 16 ps, 3.1%; branch 1 at q = (2/9, 1/9, 0), ×8, 27 cm⁻¹, 2.3 km/s, 7.9 ps, 2.8%; branch 2 at q = (1/9, 0, 2/5), ×8, 29 cm⁻¹, 2.8 km/s, 5.3 ps, 2.8%; branch 5 at q = (0, 0, 1/5), ×2, 37 cm⁻¹, 4.4 km/s, 4.1 ps, 2.5%. The modes nearest Γ also stand for the longer waves that the mesh misses, so their shares, and those of the lowest frequencies, depend on the mesh. The four-phonon rates are sampled at random, so the lifetime and share of a mode that is scattered mostly that way can be far off.", "It would be 58% higher without four-phonon scattering, the same with one isotope of each element, and 1% lower by relaxation times, which treat every collision as resisting the flow. Tunnelling between modes gives 39% of it, or 0.31 W/(m K), which is left out of the shares of the heat above. Our own correction for the longest sound waves, which phono3py's mesh samples poorly, gives 9% of the conductivity. In grains of 100 nm, whose walls scatter every phonon, it is 0.72 W/(m K), or 91% as much. That includes 0.31 W/(m K) of tunnelling, which was calculated again with the walls' scattering added to the modes' widths. Of the heat in those grains, tunnelling aside, half is carried below 39 cm⁻¹ and nine tenths below 372, and the lowest three branches carry 62%. With tunnelling, the conductivity within such a grain is 0.83 W/(m K) along a, 0.83 along b and 0.51 along c. Tunnelling isn't calculated again for the mean values without four-phonon scattering and with one isotope of each element, but is held at 0.31 W/(m K).", "By the fitted force constants, the lowest optical mode at Γ is 28 cm⁻¹, with 64% of its kinetic energy on F (42% on F2 and 22% on F1), 20% on O and 11% on K; and the lowest mode of the waves that double the cell, at Z, is 19 cm⁻¹, moving the atoms mostly perpendicular to c, with 37% of its kinetic energy on F (30% on F2), 36% on Nb and 15% on K. Under 40 cm⁻¹ the fit can be off by tens of cm⁻¹, and can hide a weak instability. A mode can be low because its atoms are heavy, so these shares needn't show which atom is held most loosely.", "At 300 K its phonons are strongly damped. Heat then also shifts their frequencies, which is left out, and can change the value by a third or more. The widths and the four-phonon share may be too high, and the conductivity too low, since the crystal has stiff bonds, with phonons up to 1010 cm⁻¹, and where such bonds swing, as in a molecular ion, this method can overstate four-phonon scattering.", "In its harmonic spectrum, by frozen waves, a mode at Γ or on the zone's boundary is too soft, beside the calculation's noise, to be sure of its frequency or that it's real."]}, "run_times": {"this_property": ["Drawing of randomly displaced supercells: 2 s on 4 vCPUs (AMD EPYC).", "r²SCAN single point, 46 runs: from 8 s (90 atoms, 2 k-points) to 18 s (90 atoms, 6 k-points) on 16 vCPUs (AMD EPYC), summing to 8.7 min.", "r²SCAN single point, 24 runs: from 13 s (54 atoms, 4 k-points) to 21 s (72 atoms, 2 k-points) on 4 vCPUs (AMD EPYC), summing to 6.3 min.", "r²SCAN DFPT permittivity and Born charges with their ground state (18 atoms, 36 k-points, further k-points of its own for the field's response): 9 s on 16 vCPUs (AMD EPYC).", "phono3py and FourPhonon, phonon Boltzmann transport with three-phonon scattering and randomly sampled four-phonon processes, after a fit of force constants to given forces (18 atoms, 405 three-phonon q-points): 2.3 min on 16 vCPUs (Intel Xeon).", "Together these used 3.4 vCPU-hours."]}}